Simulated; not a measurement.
{"material": "PdTe₂ on GaN(0001)", "family": "contacts to nitride semiconductors", "design": {"semiconductor": "GaN", "face": "(0001)", "contact": "PdTe2"}, "name": "PdTe₂ on GaN(0001)", "semiconductor": "GaN", "semiconductor_face": "(0001)", "contact": "PdTe2", "contact_structure": "relaxed from COD 2004955", "contact_space_group": "P-3m1", "spin": "none, so any magnetic order is left out", "terminating_element": null, "segregated_element": null, "method": "Periodic cells of alternating semiconductor and contact, each with two interfaces and its own orientation of the contact, which takes the strain. The learned potential PET-MAD chose each cell's endings and arrangement. Our DFT code then relaxed all but the semiconductor's middle in r²SCAN (PAW, 480 eV). A barrier joins r²SCAN's Fermi level to the bulk's HSE06 band edges through the electrostatic potential in that middle, with spin–orbit coupling in the valence edge. It is the named face's, and the interface energy is the mean of that face's and the opposite one's. The interface energy is against the bulk semiconductor and the strained contact, whose strain energy is the learned potential's, at the chemical potentials given, which are in the middle of any range that is left free, and against the pure element for any added atoms. That with no reservoir has each cell at the potentials that favour it least, of those that the two crystals allow. A relaxation has settled once its forces are under 0.12 eV/Å and the next step promises under 0.03 eV, or once they are under 0.35 eV/Å and two steps have gained under 0.03 eV.", "check_against_measurements": {"summary": "This method failed its comparison with measurements on such contacts. Against published electron barriers of 13 contacts on GaN and AlN, it was 1.16 eV off (root mean square), though studies of n-type and p-type layers differ by more than that among themselves. Within one study, the difference between two contacts was 1.00 eV off, which is worse than the 0.42 eV of predicting none. AlGaN₂, BN, most compounds and interface energies are unchecked. That comparison came before the search was made to favour stoichiometric faces, and a rerun of most of its cases was still worse than predicting none. The calculated gaps of GaN and AlN are 3.15 and 5.61 eV, against a measured 3.43 (Liu et al., MRS Proceedings) and 6.02 (Physical Review B 82, 075208, 2010). So these values are this method's, and aren't known to be a real contact's.", "properties": {}}, "notes": ["with one cell, the barrier is that of the arrangement found, and another search could give a different one", "on this polar face the barrier is rough, as the potential's slope in the semiconductor's middle is followed in a straight line to the face", "every interface is clean and at 0 K; the search lets the outer 3 to 4 Å of each crystal mix, which for a reactive metal can take up most or all of the contact, as that may be only 11 Å thick", "the search is short and can miss the lowest arrangement, and the barriers have no image lowering or band bending", "the k-mesh is shifted to leave out the zone's centre, so states at a band's very edge aren't sampled; a negative barrier means that the Fermi level lies in the band, and its size is rough", "VASP supplied the band edges' small steps from the k-mesh to the true extrema, and the spin–orbit shift", "in choosing the cells, any more or less N than a stoichiometric face has was priced at whichever end of the semiconductor's range of chemical potentials favours it least", "the search could add or remove outer atoms, so the element that meets the contact needn't be the one that usually ends this face"], "caution": "Some of these results are doubtful; see the notes after them.", "electron_barrier_eV": 0.16, "hole_barrier_eV": 3.0, "hse06_band_gap_eV": 3.15, "interface_energy_J_per_m2": 1.31, "interface_energy_with_no_reservoir_J_per_m2": 1.61, "values_are": "means over the cells", "cells_without_a_result": 0, "barrier_standard_error_eV": 0.27, "barrier_standard_error_is": "from the 0.27 eV by which such a contact's cells usually scatter", "chemical_potentials_against_the_elements_eV": {"Ga": -0.65, "N": -0.65, "Pd": -0.51, "Te": -0.25}, "cells": [{"contact_face": "(0001)", "contact_strains_percent": [3.6, 3.6], "area_angstrom2": 61.6, "formula": "Ga58N56Pd10Te24", "electron_barrier_eV": 0.16, "hole_barrier_eV": 3.0, "interface_energy_J_per_m2": 1.31, "rough_electron_barrier_at_the_opposite_face_eV": 1.84, "k_mesh": [4, 4, 1], "largest_force_eV_per_angstrom": 0.106, "relaxation_settled": true, "thickest_mixed_layer_angstrom": 0.0, "contact_atoms": 34, "contact_atoms_over_3.6_angstrom_from_the_semiconductors": 24, "structure_from_the_learned_potential": {"lattice_angstrom": [[-1.594, 8.284, 0.0], [-6.377, -5.523, 0.0], [2.623, 1.598, 37.433]], "species": ["Te", "Te", "Te", "Te", "Te", "Te", "Te", "Te", "Ga", "Ga", "N", "N", "N", "N", "N", "N", "N", "Ga", "Ga", "Ga", "Ga", "Ga", "Ga", "Ga", "N", "N", "N", "N", "N", "N", "N", "Ga", "Ga", "Ga", "Ga", "Ga", "Ga", "Ga", "N", "N", "N", "N", "N", "N", "N", "Ga", "Ga", "Ga", "Ga", "Ga", "Ga", "Ga", "N", "N", "N", "N", "N", "N", "N", "Ga", "Ga", "Ga", "Ga", "Ga", "Ga", "Ga", "N", "N", "N", "N", "N", "N", "N", "Ga", "Ga", "Ga", "Ga", "Ga", "Ga", "Ga", "N", "N", "N", "N", "N", "N", "N", "Ga", "Ga", "Ga", "Ga", "Ga", "Ga", "Ga", "N", "N", "N", "N", "N", "N", "N", "Ga", "Ga", "Ga", "Ga", "Ga", "Ga", "Ga", "N", "N", "N", "N", "N", "N", "Ga", "N", "Ga", "Ga", "Ga", "Ga", "Ga", "Ga", "Te", "Te", "Pd", "Te", "Pd", "Te", "Te", "Te", "Te", "Te", "Pd", "Pd", "Pd", "Pd", "Te", "Te", "Te", "Te", "Te", "Te", "Te", "Te", "Pd", "Pd", "Pd", "Pd"], "cartesian_positions_angstrom": [[-5.726, 0.532, -13.536], [-2.542, 3.331, -13.49], [-1.735, -0.738, -13.351], [-4.892, -3.578, -13.447], [-1.996, 4.618, -10.244], [-2.113, 1.288, -11.254], [-4.667, -1.561, -10.304], [-6.212, 2.382, -10.237], [-4.622, 4.56, -9.854], [-6.266, -3.755, -9.973], [-4.77, 4.601, -7.95], [-6.383, -3.679, -8.059], [-6.351, 1.907, -8.144], [-1.635, 4.614, -8.123], [-1.584, -0.929, -8.078], [-4.774, -1.001, -8.203], [-3.204, 1.847, -8.058], [-6.364, 0.002, -7.594], [-3.122, 0.029, -7.575], [-3.198, 5.615, -7.402], [-1.655, 2.729, -7.479], [-4.704, 2.736, -7.394], [-4.79, -2.795, -7.38], [-1.664, 8.259, -7.46], [-4.787, -2.754, -5.468], [-6.371, 0.005, -5.608], [-3.203, -0.01, -5.535], [-4.794, 2.758, -5.459], [0.008, 0.002, -5.5], [-1.584, 2.769, -5.51], [-3.174, 5.515, -5.464], [-6.384, -3.684, -4.862], [-1.576, 4.601, -4.878], [-4.778, -0.899, -4.881], [-6.384, 1.834, -4.874], [-1.607, -0.911, -4.881], [-3.183, 1.824, -4.885], [-4.774, 4.6, -4.855], [-6.377, -3.682, -2.917], [-1.594, 4.602, -2.917], [-4.783, -0.92, -2.917], [-6.377, 1.841, -2.917], [-1.594, -0.92, -2.917], [-3.188, 1.841, -2.917], [-4.783, 4.602, -2.917], [-4.783, -2.761, -2.277], [-6.377, 0.0, -2.277], [-3.188, 0.0, -2.277], [-4.783, 2.761, -2.277], [0.0, 0.0, -2.277], [-1.594, 2.761, -2.277], [-3.188, 5.522, -2.277], [-4.783, -2.761, -0.32], [-6.377, 0.0, -0.32], [-3.188, 0.0, -0.32], [-4.783, 2.761, -0.32], [0.0, 0.0, -0.32], [-1.594, 2.761, -0.32], [-3.188, 5.522, -0.32], [-6.377, -3.682, 0.32], [-1.594, 4.602, 0.32], [-4.783, -0.92, 0.32], [-6.377, 1.841, 0.32], [-1.594, -0.92, 0.32], [-3.188, 1.841, 0.32], [-4.783, 4.602, 0.32], [-6.377, -3.682, 2.277], [-1.594, 4.602, 2.277], [-4.783, -0.92, 2.277], [-6.377, 1.841, 2.277], [-1.594, -0.92, 2.277], [-3.188, 1.841, 2.277], [-4.783, 4.602, 2.277], [-4.783, -2.761, 2.917], [-6.377, 0.0, 2.917], [-3.188, 0.0, 2.917], [-4.783, 2.761, 2.917], [0.0, 0.0, 2.917], [-1.594, 2.761, 2.917], [-3.188, 5.522, 2.917], [-4.783, -2.76, 4.888], [-6.377, -0.002, 4.875], [-3.19, -0.002, 4.88], [-4.78, 2.758, 4.879], [-0.004, -0.0, 4.886], [-1.598, 2.76, 4.887], [-3.19, 5.524, 4.878], [-6.378, -3.68, 5.5], [-1.595, 4.607, 5.492], [-4.784, -0.913, 5.503], [-6.374, 1.837, 5.49], [-1.601, -0.922, 5.502], [-3.191, 1.833, 5.505], [-4.779, 4.598, 5.495], [-6.373, 1.832, 7.451], [-1.599, 4.612, 7.456], [-4.776, 4.594, 7.466], [-1.604, -0.924, 7.479], [-4.787, -0.903, 7.48], [-3.193, 1.824, 7.484], [-6.379, -3.678, 7.494], [-1.585, 8.258, 8.041], [-4.759, -2.742, 8.038], [-1.62, 2.784, 8.049], [-4.791, 2.751, 8.082], [-3.187, 5.518, 8.09], [-6.394, 0.006, 8.102], [-3.189, -0.012, 8.123], [-7.94, 2.757, 10.032], [-1.603, 2.777, 10.051], [-4.773, -2.744, 10.045], [-4.772, 2.744, 10.044], [-3.199, 5.514, 10.056], [-6.43, 0.019, 10.06], [-6.376, -3.677, 10.319], [-3.191, -0.05, 10.143], [-4.782, 4.587, 10.664], [-3.184, 1.823, 10.686], [-1.545, -0.946, 10.714], [-4.854, -0.914, 10.723], [-6.348, 1.837, 10.777], [-1.622, 4.609, 10.789], [-2.064, 7.094, 13.202], [-4.914, 4.462, 13.267], [-5.71, 1.839, 13.263], [-5.776, -0.916, 13.271], [-2.164, 4.412, 13.28], [-2.969, 1.821, 13.286], [-4.708, -2.436, 16.411], [-1.519, 0.334, 16.408], [-5.523, 1.725, 16.302], [-2.292, 4.467, 16.309], [-0.713, 2.64, 17.641], [-3.916, -0.122, 17.629], [-1.518, 6.776, 17.615], [-4.7, 4.011, 17.612], [-6.301, -0.573, 18.919], [-3.08, 2.191, 18.909], [-5.488, -4.731, 18.908], [-2.313, -1.972, 18.922], [-4.693, -2.482, 21.357], [-1.558, 0.317, 21.348], [-5.58, 1.66, 21.449], [-2.368, 4.376, 21.328], [-0.735, 2.595, 22.629], [-3.907, -0.169, 22.674], [-1.58, 6.73, 22.628], [-4.712, 3.983, 22.707]]}, "structure_relaxed_in_r2scan": {"lattice_angstrom": [[-1.594, 8.284, 0.0], [-6.377, -5.523, 0.0], [2.612, 1.534, 37.383]], "species": ["Te", "Te", "Te", "Te", "Te", "Te", "Te", "Te", "Ga", "Ga", "N", "N", "N", "N", "N", "N", "N", "Ga", "Ga", "Ga", "Ga", "Ga", "Ga", "Ga", "N", "N", "N", "N", "N", "N", "N", "Ga", "Ga", "Ga", "Ga", "Ga", "Ga", "Ga", "N", "N", "N", "N", "N", "N", "N", "Ga", "Ga", "Ga", "Ga", "Ga", "Ga", "Ga", "N", "N", "N", "N", "N", "N", "N", "Ga", "Ga", "Ga", "Ga", "Ga", "Ga", "Ga", "N", "N", "N", "N", "N", "N", "N", "Ga", "Ga", "Ga", "Ga", "Ga", "Ga", "Ga", "N", "N", "N", "N", "N", "N", "N", "Ga", "Ga", "Ga", "Ga", "Ga", "Ga", "Ga", "N", "N", "N", "N", "N", "N", "N", "Ga", "Ga", "Ga", "Ga", "Ga", "Ga", "Ga", "N", "N", "N", "N", "N", "N", "Ga", "N", "Ga", "Ga", "Ga", "Ga", "Ga", "Ga", "Te", "Te", "Pd", "Te", "Pd", "Te", "Te", "Te", "Te", "Te", "Pd", "Pd", "Pd", "Pd", "Te", "Te", "Te", "Te", "Te", "Te", "Te", "Te", "Pd", "Pd", "Pd", "Pd"], "cartesian_positions_angstrom": [[-5.712, 0.6, -13.526], [-2.542, 3.453, -13.524], [-1.738, -0.666, -13.333], [-4.894, -3.478, -13.412], [-2.039, 4.642, -10.244], [-2.101, 1.322, -11.236], [-4.668, -1.57, -10.298], [-6.207, 2.349, -10.204], [-4.632, 4.557, -9.854], [-6.257, -3.766, -9.976], [-4.771, 4.595, -7.953], [-6.381, -3.691, -8.064], [-6.349, 1.898, -8.137], [-1.641, 4.608, -8.133], [-1.588, -0.936, -8.063], [-4.775, -1.006, -8.199], [-3.205, 1.836, -8.057], [-6.367, -0.009, -7.594], [-3.13, 0.018, -7.575], [-3.199, 5.606, -7.398], [-1.655, 2.72, -7.49], [-4.7, 2.732, -7.394], [-4.792, -2.8, -7.382], [-1.667, 8.255, -7.46], [-4.787, -2.758, -5.467], [-6.373, 0.001, -5.607], [-3.204, -0.013, -5.53], [-4.793, 2.756, -5.457], [0.009, -0.002, -5.497], [-1.584, 2.765, -5.513], [-3.177, 5.51, -5.458], [-6.385, -3.687, -4.866], [-1.578, 4.596, -4.882], [-4.78, -0.903, -4.884], [-6.384, 1.831, -4.877], [-1.608, -0.915, -4.884], [-3.182, 1.822, -4.89], [-4.776, 4.596, -4.856], [-6.377, -3.682, -2.917], [-1.594, 4.602, -2.917], [-4.783, -0.92, -2.917], [-6.377, 1.841, -2.917], [-1.594, -0.92, -2.917], [-3.188, 1.841, -2.917], [-4.783, 4.602, -2.917], [-4.783, -2.761, -2.277], [-6.377, 0.0, -2.277], [-3.188, 0.0, -2.277], [-4.783, 2.761, -2.277], [0.0, 0.0, -2.277], [-1.594, 2.761, -2.277], [-3.188, 5.522, -2.277], [-4.783, -2.761, -0.32], [-6.377, 0.0, -0.32], [-3.188, 0.0, -0.32], [-4.783, 2.761, -0.32], [0.0, 0.0, -0.32], [-1.594, 2.761, -0.32], [-3.188, 5.522, -0.32], [-6.377, -3.682, 0.32], [-1.594, 4.602, 0.32], [-4.783, -0.92, 0.32], [-6.377, 1.841, 0.32], [-1.594, -0.92, 0.32], [-3.188, 1.841, 0.32], [-4.783, 4.602, 0.32], [-6.377, -3.682, 2.277], [-1.594, 4.602, 2.277], [-4.783, -0.92, 2.277], [-6.377, 1.841, 2.277], [-1.594, -0.92, 2.277], [-3.188, 1.841, 2.277], [-4.783, 4.602, 2.277], [-4.783, -2.761, 2.917], [-6.377, 0.0, 2.917], [-3.188, 0.0, 2.917], [-4.783, 2.761, 2.917], [0.0, 0.0, 2.917], [-1.594, 2.761, 2.917], [-3.188, 5.522, 2.917], [-4.781, -2.76, 4.886], [-6.376, -0.002, 4.876], [-3.188, -0.002, 4.88], [-4.778, 2.758, 4.879], [-0.002, -0.0, 4.884], [-1.597, 2.759, 4.885], [-3.189, 5.524, 4.877], [-6.377, -3.68, 5.503], [-1.595, 4.606, 5.498], [-4.782, -0.914, 5.51], [-6.373, 1.838, 5.496], [-1.599, -0.922, 5.509], [-3.189, 1.832, 5.512], [-4.778, 4.598, 5.501], [-6.369, 1.833, 7.451], [-1.598, 4.609, 7.457], [-4.774, 4.592, 7.464], [-1.599, -0.924, 7.479], [-4.782, -0.905, 7.479], [-3.189, 1.823, 7.484], [-6.376, -3.676, 7.483], [-1.58, 8.261, 8.059], [-4.757, -2.746, 8.056], [-1.614, 2.781, 8.069], [-4.786, 2.748, 8.105], [-3.186, 5.516, 8.109], [-6.392, 0.005, 8.116], [-3.186, -0.014, 8.145], [-7.931, 2.758, 10.033], [-1.6, 2.773, 10.054], [-4.765, -2.75, 10.04], [-4.764, 2.742, 10.057], [-3.194, 5.513, 10.061], [-6.42, 0.014, 10.06], [-6.37, -3.676, 10.361], [-3.184, -0.05, 10.148], [-4.777, 4.584, 10.696], [-3.177, 1.818, 10.723], [-1.533, -0.945, 10.739], [-4.85, -0.922, 10.748], [-6.344, 1.831, 10.814], [-1.615, 4.607, 10.82], [-2.083, 7.134, 13.2], [-4.939, 4.433, 13.305], [-5.737, 1.802, 13.281], [-5.748, -0.986, 13.255], [-2.159, 4.446, 13.286], [-2.967, 1.864, 13.322], [-4.724, -2.444, 16.387], [-1.554, 0.349, 16.396], [-5.524, 1.744, 16.289], [-2.276, 4.503, 16.283], [-0.722, 2.673, 17.625], [-3.923, -0.111, 17.604], [-1.5, 6.819, 17.606], [-4.684, 4.055, 17.582], [-6.285, -0.511, 18.933], [-3.078, 2.276, 18.932], [-5.476, -4.654, 18.886], [-2.274, -1.898, 18.91], [-4.714, -2.519, 21.346], [-1.562, 0.26, 21.27], [-5.607, 1.623, 21.39], [-2.433, 4.314, 21.264], [-0.746, 2.576, 22.58], [-3.904, -0.161, 22.622], [-1.602, 6.73, 22.565], [-4.74, 3.966, 22.683]]}}], "notes_on_the_results": {"notes": ["at electron barriers under 0.29 eV the Fermi level is inside r²SCAN's own conduction band, whose electrons may hold the barrier up", "the search could add or remove atoms at the chemical potentials given, as if from a reservoir, and the interface energy includes what that gained; had the two crystals been their only source, with pure elements left over, the same cells would give 1.61 J/m², or less if those elements reacted in turn"]}, "run_times": ["structure search with the learned potential PET-MAD (148 atoms): 866 s on 16 vCPUs (AMD EPYC).", "r²SCAN relaxation in our DFT code (148 atoms): 153 s on 16 vCPUs (AMD EPYC).", "r²SCAN single point in our DFT code (148 atoms): 1,126 s on 16 vCPUs (AMD EPYC)."]}